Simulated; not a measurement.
{"formula": "EuMn(CO3)2", "space_group": "R-3", "property": "Bader charges", "method": {"name": "r²SCAN+U (U = 1.7 eV on Mn), with Bader's analysis of the density", "program": "our DFT code", "known_error": "In our tests on over 100 crystals, our DFT code's and VASP's mean charges of an element differed by 0.01 e in the median, and by about 0.3 e at most, in perchlorates, where our DFT code's match a calculation with all the electrons."}, "notes": ["A Bader charge is not an oxidation state: in a salt it's usually smaller, and in an alloy it also counts how the atoms share the space.", "Our own script averages the atoms' charges, and gives any maximum of the density on a bond between two like atoms of a non-metal or metalloid to those atoms.", "The remaining notes are on the crystal's structure and ground state.", "r²SCAN can make the volume of a compound of divalent Eu 5% too small.", "r²SCAN puts europium's filled 4f states too high, so the real gap may be much wider than r²SCAN's.", "r²SCAN+U can choose the wrong magnetic order, or give one to a crystal that really has none."], "caution": "The crystal's structure or ground state is in some doubt; see the notes after the results.", "values": {"mean_charges_e": {"Eu": 1.7, "Mn": 1.62, "C": 2.35, "O": -1.34}, "mean_basin_volumes_Å3": {"Eu": 18.7, "Mn": 10.0, "C": 3.3, "O": 14.3}}, "structure": {"cell": {"a": 4.988, "c": 16.859}, "sites": [["Eu", "3a", 0, 0, 0], ["Mn", "3b", 0, 0, 0.5], ["C", "6c", 0, 0, 0.2424], ["O", "18f", 0.044, 0.2772, 0.2437]], "relaxed_in": "r²SCAN+U (U = 1.7 eV on Mn)", "starting_structure": "a calculated one from the Open Quantum Materials Database"}, "ground_state": {"method": "r²SCAN+U", "program": "our DFT code", "energy_above_hull_meV_per_atom": 22, "magnetic_order": "ferrimagnetic", "kind_of_order_is_decided_in_this_method": false}, "notes_on_the_results": {"notes": ["The remaining notes are on the crystal's structure and ground state.", "The magnetic order is undecided, since the lowest states are too close to rank with confidence."]}, "run_times": {"this_property": ["Our DFT code, r²SCAN+U single point with Bader charges (10 atoms, 400 k-points, spin-polarised): 33 s on 16 vCPUs (Intel Xeon)."]}}